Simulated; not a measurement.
{"formula": "RbAgTe", "space_group": "P6_3/mmc", "property": "band gap", "method": {"name": "HSE06, without phonons or spin–orbit coupling, but for the values that name the coupling", "program": "dft", "known_error": "In our tests on 80 compounds of Cu or Ag, HSE06 missed the measured gap by 0.35 eV on average, and was usually too narrow."}, "notes": ["The change that spin–orbit coupling makes to the gap is from HSE06 made self-consistent with it."], "structure": {"cell": {"a": 4.796, "c": 10.058}, "sites": [["Rb", "2a", 0, 0, 0], ["Ag", "2c", "1/3", "2/3", 0.25], ["Te", "2d", "1/3", "2/3", 0.75]], "relaxed_in": "r²SCAN+rVV10", "starting_structure": "a calculated one from the Open Quantum Materials Database"}, "values": {"band_gap_eV": 1.39, "gap_type": "direct", "valence_top_at": "Γ", "conduction_bottom_at": "Γ", "least_direct_gap_eV": 1.39, "band_gap_with_spin_orbit_eV": 1.19, "least_direct_gap_with_spin_orbit_eV": 1.19}, "ground_state": {"method": "r²SCAN+rVV10", "program": "dft", "energy_above_hull_meV_per_atom": 0, "band_gap_eV": 0.93, "band_gap_with_spin_orbit_eV": 0.77, "magnetic_order": "none"}, "run_times": {"this_property": ["HSE06 single point with band energies (6 atoms, 108 k-points, bands at 1 k-point): 15 s on 16 vCPUs (AMD EPYC).", "HSE06 single point, 2 runs (6 atoms): 7 s (32 k-points) and 12 s (108 k-points) on 16 vCPUs (Intel Xeon).", "HSE06+SOC single point (6 atoms, 32 k-points): 29 s on 16 vCPUs (AMD EPYC).", "Together these used 17 vCPU-minutes."]}}